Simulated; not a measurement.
{"formula": "Cs2KMoBr6", "space_group": "Fm-3m", "property": "band gap", "method": {"name": "HSE06, without phonons or spin–orbit coupling", "program": "dft", "known_error": "In our one test on a magnet of a 4d or 5d metal HSE06's gap was about 2 eV wider than the measured one, and in 44 magnetic insulators of 3d metals it missed by 0.7 eV on average."}, "notes": ["Whether the gap is direct is judged in the zone of the magnetic cell, which is twice as large as the crystal's primitive cell and folds its bands.", "Excitations within a partly filled d shell can absorb light far below this gap.", "An atomic sphere holds only a third to three quarters of a 4d or 5d ion's spin.", "The remaining notes are on the crystal's structure and ground state.", "r²SCAN+U+rVV10 can choose the wrong magnetic order, or give one to a crystal that really has none."], "caution": "The crystal's structure or ground state is in some doubt; see the notes after the results.", "values": {"band_gap_eV": 3.46, "gap_type": "direct", "least_direct_gap_eV": 3.46, "sizes_of_the_largest_moments_within_atomic_spheres_μB": {"Mo": 2.24}}, "structure": {"cell": {"a": 11.309}, "sites": [["Cs", "8c", 0.25, 0.25, 0.25], ["K", "4a", 0, 0, 0], ["Mo", "4b", 0.5, 0.5, 0.5], ["Br", "24e", 0.2693, 0, 0]], "relaxed_in": "r²SCAN+U+rVV10 (U = 2.7 eV on Mo)", "starting_structure": "a calculated one from the Materials Project"}, "ground_state": {"method": "r²SCAN+U+rVV10", "program": "dft", "energy_above_hull_meV_per_atom": 15, "band_gap_eV": 3.3, "magnetic_order": "antiferromagnetic"}, "notes_on_the_results": {"notes": ["The remaining notes are on the crystal's structure and ground state.", "The spins lie 8.0 Å or more apart and hardly couple, so they would be paramagnetic at all but the lowest temperatures.", "The gap in r²SCAN+U+rVV10 may be too narrow, but a U on Mo or W can also open a gap in a crystal that is really a metal."]}, "run_times": {"this_property": ["HSE06 single point with band energies (20 atoms, 8 k-points, bands at 3 k-points, spin-polarised): 43 s on 16 vCPUs (AMD EPYC).", "PBEsol+U single point (20 atoms, 4 k-points, spin-polarised): 7 s on 4 vCPUs (Intel Xeon 6975P-C).", "HSE06 single point (20 atoms, 8 k-points, spin-polarised): 2.8 min on 16 vCPUs (AMD EPYC).", "Together these used 56 vCPU-minutes."]}}